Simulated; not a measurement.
{"step": "MoON* → MoN* + O*", "face": "β-Mo₂N(001)", "about": "Part of a network of reactions for the thermal atomic layer deposition of Mo2N on itself. The slab was cut from the crystal at rev-vdW-DF2's lattice (a = 4.244, c = 7.987 Å), and is 10.3 Å thick, with its lowest 67% of atoms held and Mo and N outermost. In rev-vdW-DF2 it had the lowest surface energy of 12 endings with the film's own formula, of 8 low-index faces that aren't polar, each in its smallest cell. In rev-vdW-DF2's tests of this slab with Cl, CO and an adatom, a finer k-mesh than the energies' moved an energy of adsorption by up to 0.03 eV (1.3%), a wider cell (where the site was the same) by 0.01 eV (0.4%), and more held layers by 0.01 eV (0.6%), where the percentages are of those energies' mean size. In rev-vdW-DF2 3.5% of the bulk crystal's phonon modes are imaginary, down to 125i cm⁻¹, so it may distort, though this slab didn't. By that functional's static energies this ending would take up more N wherever the film is stable, so a lone fragment here binds to a face that would probably be partly covered. Vibrations are taken on a rigid slab, so by the reduced mass the stretch of a bond to one of its N, other than H's, can be a quarter or more too low. The film is taken to be this form of the crystal, though it may grow in another, or be amorphous.", "method": "Plane-wave PAW DFT in our DFT code. rev-vdW-DF2 made the structures and vibrations, from starts that learned potentials proposed, and r²SCAN+rVV10, optB88-vdW and RPBE are single points on those structures. optB88-vdW is close kin to rev-vdW-DF2, so their agreement shows little, and RPBE has no dispersion, so it binds large fragments too weakly. A star marks what is adsorbed. Each fragment is alone in its cell on a clean face, where a film that grows is crowded and rough. Energies are electronic, with no zero-point energy unless they say so. The slab is Mo72N36, with its lowest 72 atoms held, in a cell of 1.08 nm² by 25 Å, with a dipole correction. Its k-mesh is 2×2 shifted for structures and 3×3 shifted for energies, which are extrapolated from a Gaussian smearing of 0.2 eV. Each energy had a search for lower electronic states. rev-vdW-DF2's also tested for a magnet, and the other methods have spin only where it found one. Wavenumbers are with the slab held still, so by the reduced mass the stretch of a bond to one of its atoms is too low, by up to about half where that atom is much the lighter. Reactants and products are each at their lowest found, and apart, from runs that aren't among those timed here. Atoms count as bonded within 1.22 times the sum of their covalent radii plus 0.1 Å, and hollows of different stacking aren't told apart.", "search": "The learned potential PET-MAD began 18 scans and 40 guesses with the bonds half made, and refined the lowest, which it also tried at 24 other places. Another learned potential climbed from 32 copies of the lowest tops. DFT tried 3 of the lowest paths, and a lower one may exist. Moves between sites and conformers are taken to be faster than the step. One calculator jumped between all these structures, which is the likely cause of any warning on its trajectory's energy.", "known_errors": ["Against 15 barriers of small molecules on Ru, Rh, Ir and NiAl, derived from measurements (three are those of functionals that match molecular beams, one of them RPBE), the mean absolute error was 0.41 eV (46% of the mean size) in rev-vdW-DF2, 0.50 (55%) in r²SCAN+rVV10, 0.35 (39%) in optB88-vdW and 0.16 (18%) in RPBE. On average rev-vdW-DF2 put the 7 from the gas 0.56 eV (77%) too low, the 5 splittings on the surface 0.29 eV (31%) too low and the 3 recombinations 0.28 eV (22%) too high. In rev-vdW-DF2, 29 differences between them of over 0.2 eV (0.87 on average) were 58% off, and 86% had the right sign. So rev-vdW-DF2 missed our pass mark (0.2 eV and 25%, with differences under 50% off and 85% right in sign). RPBE met it. Trends between faces are barely tested. No measured case had a halogen, a precursor or a large ligand, or was on Mo or a silicide.", "In all 26 whole reactions that were checked against tabulated enthalpies (of metal halides, carbonyls and RuO₄), all four methods put the way from the gaseous precursor to the film too far uphill, by a mean 1.6 to 1.9 eV a molecule (47% to 57% of the mean size). Their spread doesn't show this error, and how it's shared among the steps is unknown.", "A random 162 steps were searched again on PET-MAD alone, about three times as hard and from another seed. In rev-vdW-DF2 its top was over 0.1 eV lower (about 14% of a typical barrier) in 24, and that much higher in 11. Only 10 of the lower ones were converged saddles that lead to the products, and those were at most 0.5 eV lower.", "As a test of the program alone, VASP made r²SCAN+rVV10 single points on the same structures for 1099 steps of smaller fragments without spin. Its barriers differed from our DFT code's by a mean 0.004 eV (0.6% of their mean size), and by at most 0.03."], "outcome": "The top is a saddle that was converged on DFT's forces, with a negative curvature along its mode. DFT relaxations from its two sides gave the structures before and after it. Those could stop at 0.05 eV/Å, so either may be a shelf and no true minimum.", "top_above_the_reactants_eV": {"rev-vdW-DF2": 1.22, "r²SCAN+rVV10": 1.22, "optB88-vdW": 1.22, "RPBE": 1.31, "range": "0.09 eV, 7% of their mean size (0.00 eV without RPBE)"}, "reaction_energy_eV": {"rev-vdW-DF2": 0.82, "r²SCAN+rVV10": 0.92, "optB88-vdW": 0.82, "RPBE": 0.94, "range": "0.12 eV, 14% of their mean size (0.10 eV without RPBE)", "signs": "agree"}, "rates": {"about": "By transition-state theory, at kT/h over the highest in free energy of the top and the two sides, with no tunnelling, diffusion or count of equivalent paths. Where two fragments meet, a constant is per site, and is to be multiplied by both coverages. The adsorbate's atoms vibrate harmonically on a rigid slab, with imaginary modes and those under 50 cm⁻¹ raised to that, which understates the entropy of what is loosely bound.", "°C": [200, 300, 400], "forward": {"rev-vdW-DF2_zero_point_change_to_the_top_eV": -0.04, "rev-vdW-DF2_prefactor_over_the_top_at_300_°C_per_s": "6.8e+12", "log10_rate_constant_per_s": {"rev-vdW-DF2": [0.2, 2.5, 4.0], "r²SCAN+rVV10": [0.2, 2.4, 4.0], "optB88-vdW": [0.2, 2.5, 4.0], "RPBE": [-0.7, 1.7, 3.4], "range": [0.9, 0.8, 0.6], "range_without_RPBE": [0.0, 0.1, 0.0]}}, "backward": {"rev-vdW-DF2_zero_point_change_to_the_top_eV": -0.02, "rev-vdW-DF2_prefactor_over_the_top_at_300_°C_per_s": "4.9e+12", "log10_rate_constant_per_s": {"rev-vdW-DF2": [8.5, 9.3, 9.8], "r²SCAN+rVV10": [9.7, 10.2, 10.6], "optB88-vdW": [8.5, 9.3, 9.8], "RPBE": [9.0, 9.7, 10.1], "range": [1.2, 0.9, 0.8], "range_without_RPBE": [1.2, 0.9, 0.8]}}}, "in_rev-vdW-DF2": {"apart": {"MoON*": "Mo to 4 Mo; N to 2 Mo; O to 1 Mo", "MoN*": "Mo to 4 Mo; N to 2 Mo", "O*": "O to 3 Mo"}, "along_the_path": {"before": {"eV_against_the_top_on_the_structures_mesh": -1.21, "parting_Mo1–O3_Å": 1.84, "bonded": "Mo to 4 Mo; N to 2 Mo; O to 1 Mo"}, "top": {"eV_against_the_top_on_the_structures_mesh": 0.0, "parting_Mo1–O3_Å": 2.59, "bonded": "Mo to 4 Mo; N to 2 Mo; O to 2 Mo"}, "after": {"eV_against_the_top_on_the_structures_mesh": -0.47, "parting_Mo1–O3_Å": 3.7, "bonded": "Mo to 4 Mo and 1 N; N to 2 Mo; O to 3 Mo"}}, "at_the_top": {"bonds_to_the_slab_Å": {"Mo1–Mo(s)": [2.44, 2.47, 3.06, 3.14], "N2–Mo(s)": [2.08, 2.11], "O3–Mo(s)": [2.0, 2.11]}, "own_bonds_Å": {"Mo1–N2": 1.84}, "bader_charge_e": -1.42, "bader_charges_e": {"Mo1": 0.79, "N2": -1.16, "O3": -1.05}, "work_function_eV": {"clean": 4.15, "with_it": 4.19}, "d_band_centre_of_the_bonded_atoms_when_clean_eV": -0.29, "largest_move_of_a_slab_atom_Å": 0.33, "wavenumbers_cm-1": "146i 128 157 172 265 320 432 499 694", "structure_Å": "Mo1 0.00 0.00 1.44; N2 -1.83 0.04 1.33; O3 1.91 -1.74 1.27; Mo(s) 0.65 1.56 -0.32; Mo(s) -2.32 -1.31 -0.21; Mo(s) -2.17 1.44 -0.16; Mo(s) 0.59 -1.72 -0.23; Mo(s) 3.40 -1.48 -0.19"}}, "run_times": ["a search for a fragment's poses with the learned potential PET-MAD (111 atoms): 770 s on 16 vCPUs (AMD EPYC).", "a search for a step's saddles with the learned potential PET-MAD (111 atoms): 2,319 s on 16 vCPUs (Intel Xeon).", "rev-vdW-DF2 search for a saddle and its ends in our DFT code, with the learned potential PET-MAD choosing the steps, 2 runs (111 atoms): 1,295 to 6,188 s each on 16 vCPUs (Intel Xeon).", "rev-vdW-DF2 relaxation of a slab in our DFT code (108 atoms): 56 s on 16 vCPUs (AMD EPYC).", "rev-vdW-DF2 single point on a slab in our DFT code, with a search for lower electronic states, 3 runs (108 to 111 atoms): 35 to 956 s each on 16 vCPUs (AMD EPYC, Intel Xeon).", "r²SCAN+rVV10 single point on a slab in our DFT code, with a search for lower electronic states, 2 runs (108 to 111 atoms): 332 to 641 s each on 16 vCPUs (Intel Xeon).", "optB88-vdW single point on a slab in our DFT code, with a search for lower electronic states, 2 runs (108 to 111 atoms): 88 to 247 s each on 16 vCPUs (AMD EPYC, Intel Xeon).", "RPBE single point on a slab in our DFT code, with a search for lower electronic states, 2 runs (108 to 111 atoms): 72 to 180 s each on 16 vCPUs (Intel Xeon).", "searches for saddles and their ends with a learned potential, and not DFT (111 atoms): 21 s on one shared H100.", "rev-vdW-DF2 force constants of an adsorbate by finite differences in our DFT code (111 atoms): 604 s on 16 vCPUs (Intel Xeon)."]}